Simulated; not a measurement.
{"formula": "MoSeS", "space_group": "R3m", "property": "point defect", "of": {"defect": "Se vacancy"}, "method": {"name": "HSE06 supercell at one k-point, with the atoms held where r²SCAN+rVV10 left them after a search in PBEsol, and corrected for its size", "program": "VASP 6.6.1, with our DFT code for the band gap and the permittivities, our DFT code for the step to the valence-band top, and pydefect 0.10.1 for the correction", "known_error": "Seven anion vacancies' levels were 0.5 eV from measured ones on average. Any check of this hybrid's levels against measurement, here or in the notes, used r²SCAN's step from the supercell's highest filled level to the valence-band top. None was repeated with the hybrid's own step, which is used here. That step is calculated in our DFT code, and is taken to be the same in VASP."}, "notes": ["Charges from +2 to −4 were calculated, in a supercell of 48 atoms whose images lie 9.8 Å apart. There, at one mean-value k-point, away from Γ, VASP relaxed 14 defect structures with PBEsol, and then, with r²SCAN+rVV10, the best at each charge that the defect held. A relaxation stops, often at its first step in the second functional, once it is predicted to gain under 4 meV more in the first or 8 meV in the second, and that gain is counted. One that runs out of steps may have up to 50 meV left. The size correction (after Kumagai and Oba) uses a static permittivity of 6.6 to 16.0 by axis.", "Each charge's spin was chosen in PBEsol, at a k-point that splits degenerate levels, so a higher one may be the true one."], "caution": "Some of these results are doubtful; see the notes after them.", "structure": {"cell": {"a": 3.24, "c": 19.014}, "sites": [["Mo", "3a", 0, 0, 0], ["Se", "3a", 0, 0, 0.4223], ["S", "3a", 0, 0, 0.2534]], "relaxed_in": "r²SCAN+rVV10", "starting_structure": "a calculated one from the Open Quantum Materials Database"}, "values": {"host_band_gap_eV": 1.37, "stable_charges": [0, -1, -2], "transition_levels": [{"charges": "0/-1", "above_valence_band_eV": 0.65, "below_conduction_band_eV": 0.72}, {"charges": "-1/-2", "above_valence_band_eV": 1.09, "below_conduction_band_eV": 0.27}]}, "ground_state": {"method": "r²SCAN+rVV10", "program": "our DFT code", "energy_above_hull_meV_per_atom": 7, "magnetic_order": "none"}, "notes_on_the_results": {"notes": ["VASP then ran HSE06 on four of the defect's structures and on the perfect cell, with the atoms held. Those are the states that were stable in r²SCAN or might become so, and the hybrid hasn't tested any other charge. The valence-band top is the perfect cell's highest level, moved by HSE06's own step from its k-point to the true top, and the gap of 1.4 eV is HSE06's by our DFT code. The step from the perfect cell's highest filled level to the valence-band top is 0.53 eV, by two HSE06 runs in our DFT code on r²SCAN+rVV10's structures: the perfect supercell at its one k-point, and the crystal's own cell on a k-mesh. Having only one k-point shifts that level, usually downwards through the exact exchange, and counting the step from it cancels that error.", "As the Fermi level rises through the gap, the defect's charge goes from 0 to −1, then −2. (0/−1) lies 0.65 eV above the valence-band top and 0.72 eV below the conduction-band bottom. (−1/−2) lies 1.09 eV above the valence-band top and 0.27 eV below the conduction-band bottom. No positive state was found to be stable in the gap.", "Counting from the valence-band top, the study from r²SCAN+rVV10's energies, in the same gap, has (0/−1) at 0.74 eV; (−1/−2) at 1.21 eV.", "At a charge of 0, its 3 nearest Mo (at first 2.52 Å away) move by under 0.05 Å on average. At a charge of −1, with one unpaired electron and 80% of the atoms' spin on three Mo, its 3 nearest Mo (at first 2.52 Å away) move by under 0.05 Å on average. At a charge of −2, with two unpaired electrons and 77% of the atoms' spin on three Mo, its 3 nearest Mo (at first 2.52 Å away) move about 0.05 Å outwards.", "That near the conduction-band bottom, and at so high a charge, (−1/−2) may not lie in the gap at all, given the error of the correction for the cell's size.", "The remaining notes are on the crystal's structure and ground state.", "At its size, the gap in r²SCAN+rVV10 is typically 20 to 40% too narrow, by our tests, and can be under half the real one."]}, "run_times": {"this_property": ["Our DFT code, r²SCAN single point, 2 runs (3 atoms): 4 s (196 k-points) and 4 s (722 k-points) on 4 vCPUs (AMD EPYC).", "Our DFT code, r²SCAN single point with band energies, 3 runs (3 atoms): from 3 s (196 k-points, bands at 37 k-points) to 7 s (432 k-points, bands at 4 k-points) on 4 vCPUs (AMD EPYC), summing to 15 s.", "Our DFT code, HSE06 single point with band energies (3 atoms, 432 k-points, bands at 3 k-points): 31 s on 16 vCPUs (AMD EPYC).", "Our DFT code, r²SCAN DFPT Γ-point phonons, permittivity and Born charges with their ground state (3 atoms, 338 k-points, further k-points of its own for the field's response): 37 s on 4 vCPUs (AMD EPYC).", "pydefect, finite-size charge corrections, 19 runs: 2 to 3 s each on 4 vCPUs, summing to 49 s.", "Our DFT code, HSE06 single point of the perfect supercell for the step to the valence-band top (48 atoms, 1 k-point): 29 s on 16 vCPUs (Intel Xeon).", "Our DFT code, HSE06 single point with band edges for the step to the valence-band top (3 atoms, 324 k-points): 22 s on 16 vCPUs (Intel Xeon).", "Its runs, timed or not, include those on the perfect crystal, and the semilocal search for the defect's structures."]}}